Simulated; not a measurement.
{"formula": "BaNiCrS3", "space_group": "Cmcm", "property": "band gap", "method": {"name": "HSE06, without phonons or spin–orbit coupling", "program": "dft", "known_error": "In our tests on 44 magnetic insulators of 3d metals, HSE06 missed the measured gap, mostly an edge of absorption, by 0.7 eV on average, and was usually too wide."}, "notes": ["The least direct gap is taken within one spin.", "HSE06 can open a false gap in a magnetic chalcogenide, pnictide or intermetallic compound of V, Cr, Fe, Co or Ni that is really a metal, or make a real gap far too wide: in one of our tests three times the measured one.", "Coordinates of k are in the reciprocal axes of the conventional cell.", "The remaining notes are on the crystal's structure and ground state.", "Without a U, r²SCAN can turn an insulating sulfide or selenide with moments into a metal, as r²SCAN did GaV₄S₈ in our tests, though most such metals had no gap in HSE06 either.", "r²SCAN can give a metal moments that are too large, or that the real one lacks, and can choose the wrong order."], "structure": {"cell": {"a": 3.816, "b": 13.242, "c": 9.472}, "sites": [["Ba", "4c", 0, 0.2527, 0.25], ["Ni", "4c", 0, 0.5269, 0.25], ["Cr", "4a", 0, 0, 0], ["S", "4c", 0, 0.938, 0.25], ["S", "8f", 0, 0.3814, 0.5525]], "relaxed_in": "r²SCAN", "starting_structure": "a calculated one from the Alexandria database"}, "values": {"band_gap_eV": 0.05, "gap_type": "indirect", "valence_top_at": "Γ", "conduction_bottom_at": "zone-boundary point k = (0.5, 0.5, 0)", "least_direct_gap_eV": 0.64, "least_direct_gap_at": "zone-boundary point k = (0, 1, 0)"}, "ground_state": {"method": "r²SCAN", "program": "dft", "energy_above_hull_meV_per_atom": 73, "band_gap_eV": 0.0, "magnetic_order": "ferrimagnetic"}, "notes_on_the_results": {"notes": ["Both edges belong to the majority spin."]}, "run_times": {"this_property": ["HSE06 single point with band energies, 3 runs (12 atoms, 81 k-points, spin-polarised): from 56 s (bands at 9 k-points) to 80 s (bands at 5 k-points) on 16 vCPUs (AMD EPYC), summing to 3.6 min.", "PBEsol+U single point, 2 runs (12 atoms, 12 k-points, spin-polarised): 5 to 8 s each on 4 vCPUs (AMD EPYC).", "PBEsol+U search for the lowest filling of the orbitals (12 atoms, 12 k-points, spin-polarised, light settings): 35 s on 4 vCPUs (AMD EPYC).", "Together these used 61 vCPU-minutes."]}}